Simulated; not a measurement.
{"formula": "Tl2AgSrCl5", "space_group": "Cmc2_1", "property": "Bader charges", "method": {"name": "r²SCAN+rVV10, with Bader's analysis of the density", "program": "our DFT code", "known_error": "In our tests on over 100 crystals, our DFT code's and VASP's mean charges of an element differed by 0.01 e in the median, and by about 0.3 e at most, in perchlorates, where our DFT code's match a calculation with all the electrons."}, "notes": ["Sites are numbered by element in the order of the structure's list, and are given only where an element's atoms differ by 0.05 e or more.", "A Bader charge is not an oxidation state: in a salt it's usually smaller, and in an alloy it also counts how the atoms share the space.", "Our own script averages the atoms' charges, and gives any maximum of the density on a bond between two like atoms of a non-metal or metalloid to those atoms.", "The values leave out spin–orbit coupling.", "The remaining notes are on the crystal's structure and ground state.", "r²SCAN+rVV10 puts Cu's and Ag's filled d levels too high, so such a compound's gap is typically 1 to 2 eV too narrow, and can close.", "With spin–orbit coupling a gap in r²SCAN+rVV10 is usually too narrow, so it needn't be nearer the real one than the gap without."], "values": {"mean_charges_e": {"Tl": 0.75, "Ag": 0.56, "Sr": 1.62, "Cl": -0.74}, "charges_of_unlike_sites_e": {"Cl1": -0.67, "Cl2": -0.79, "Cl3": -0.8, "Cl4": -0.75, "Cl5": -0.66}, "mean_basin_volumes_Å3": {"Tl": 30.1, "Ag": 21.8, "Sr": 18.6, "Cl": 30.5}}, "structure": {"cell": {"a": 4.336, "b": 18.173, "c": 12.842}, "sites": [["Tl", "4a", 0, 0.1083, 0], ["Tl", "4a", 0, 0.1222, 0.3829], ["Ag", "4a", 0, 0.4856, 0.2277], ["Sr", "4a", 0, 0.2061, 0.6819], ["Cl", "4a", 0, 0.0504, 0.6375], ["Cl", "4a", 0, 0.2884, 0.0329], ["Cl", "4a", 0, 0.3071, 0.3284], ["Cl", "4a", 0, 0.3638, 0.6864], ["Cl", "4a", 0, 0.4969, 0.922]], "relaxed_in": "r²SCAN+rVV10", "starting_structure": "a calculated one from the Alexandria database"}, "ground_state": {"method": "r²SCAN+rVV10", "program": "our DFT code", "energy_above_hull_meV_per_atom": 36, "magnetic_order": "none"}, "run_times": {"this_property": ["Our DFT code, r²SCAN+rVV10 single point with Bader charges (18 atoms, 80 k-points): 13 s on 16 vCPUs (AMD EPYC)."]}}